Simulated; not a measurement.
{"material": "amorphous SiO₂/largely crystalline HfO₂ with an oxide layer of 75% Sr and 25% Nd", "family": "dipole layers between amorphous silica and largely crystalline hafnia", "design": {"dopant": "Nd", "codopant": "Sr", "share": 75}, "added_cations_1e14_per_cm2": {"Nd": 1.81, "Sr": 5.44}, "method": "Learned potentials made this structure. NEP89 quenched the two films, and PET-MAD relaxed them, and then, with every mass set to 25 u, melted the middle of the stack at 5000 K, held it at 3200 K for 4.5 ps, cooled it to 1400 K in 9 ps and then to 100 K, and relaxed it. r²SCAN in our DFT code at 500 eV (PAW, Γ point, dipole correction) then relaxed it for up to 12 steps, towards 0.12 eV/Å. Atoms tagged 0 stayed where the potentials put them, and those tagged 2 moved as one body. The undoped stacks' and crystalline oxides' values were calculated beforehand in our DFT code, with the same PAW files. A threshold shift is the vacuum step of a blank, which is the same stack with a layer of HfO₂, less this stack's. The learned potential is poor for open 4f shells, so it melted La in place of Nd, and only the DFT relaxation tells the two apart. There Nd is trivalent, with its 4f electrons held in the core, so their levels are left out of the gap.", "check_against_measurements": "This method missed its check: for six elements, differences between mean shifts were 0.32 V off, where 0.25 was allowed and predicting no change gives 0.44. That supports a large change's direction, and not its size. The other quantities are unchecked. No measured shift was compared for Nd. Measured with Sr alone, in other stacks: the most negative of five caps of unknown dose (Kirsch et al., Applied Physics Letters, 2008), whose shifts were 0.25 to 0.6 V in size (Sivasubramani et al., VLSI Symposium 2007).", "limits": "There is no silicon channel, gate metal or fixed charge, and the layer was put at the interface by hand. The potentials have no explicit long-range electrostatics. PET-MAD's energies favour large dipoles more than r²SCAN's do, so it probably exaggerates differences between layers. The slab's free faces can set its gap. The melt's height is fixed by an assumed volume for each oxide, which the added thickness mostly repeats.", "note": "This is one small glass. Its step scatters from glass to glass by 0.6 to 1.2 V, depending on the layer, so only the mean of many is a prediction. A state's shares are as our DFT code divides it among the atoms, and another division would give other shares.", "caution": "Some of these results are doubtful; see the notes after them.", "zero_of_the_shifts": "The blank only adds HfO₂ to HfO₂, which should shift nothing, yet its vacuum step lies 0.26 ± 0.05 V from that of the stack with no layer, for an unknown cause. So the zero of these shifts is unsure by about that much, and those from the blank were mostly more negative than the measured ones.", "threshold_shift_of_all_cells_V": {"mean": -0.955, "standard_error": 0.083, "cells": 128, "mean_from_the_stack_with_no_layer": -0.69}, "r2SCAN": {"vacuum_step_hafnia_less_silica_eV": -0.479, "slab_gap_eV": 3.916, "highest_filled_state_shares": {"O": 0.95, "Si": 0.0, "Hf": 0.03, "Sr": 0.0, "Nd": 0.01}, "lowest_empty_state_shares": {"O": 0.47, "Si": 0.0, "Hf": 0.52, "Sr": 0.0, "Nd": 0.01}, "threshold_shift_V": -1.375, "largest_force_left_eV_per_angstrom": 0.077, "dopants": {"Nd": {"effective_coordination_number": 5.87, "oxygen_bond_angstrom": 2.418, "share_of_its_oxygens_on_Si": 0.18, "share_of_its_oxygens_on_Hf": 0.82}, "Sr": {"effective_coordination_number": 5.69, "oxygen_bond_angstrom": 2.567, "share_of_its_oxygens_on_Si": 0.76, "share_of_its_oxygens_on_Hf": 0.4}}, "Si_O_Si_bridges": 39, "oxygens_on_one_Si": 19, "O_O_bonds": 0}, "structure_from_the_learned_potentials": {"cell_angstrom": [10.5, 10.5, 29.0], "elements": "O O O O O O O O O O Si O O Si O Si O Si Si Si O O Si O Si Si O O O O O O O O O Si Si Si Si O O O O Si Si Si Si O O O O O O Si O Si Si Si O Si Si O O O Si O O O O O O O Hf O O Hf O O O Hf Hf O Hf O Hf Hf Hf Hf O Hf O O Hf O O O Hf Hf Hf O O O O O O O O O O O O Hf Hf O Hf Hf O O O Hf O O Hf O O O O O Hf O O O O O O Hf O O Hf O O O O Hf O O Sr O O Sr O Sr Nd Sr O Sr O O O Sr Nd", "tags": "00000010100110011001011100111000000101111111001101010010101110101011111111121122221111221121212211222221111222121122121111112121212212212211222211111111111111111", "positions_angstrom": [[5.554, 1.892, 6.121], [6.562, 4.452, 5.612], [10.26, 9.547, 7.558], [0.335, 1.472, 8.677], [4.855, 10.169, 7.485], [3.696, 0.195, 5.144], [9.327, 2.302, 11.431], [0.95, 10.071, 5.231], [7.991, 1.866, 20.042], [6.982, 8.707, 7.586], [5.445, 3.518, 6.415], [9.104, 6.954, 19.734], [5.129, 10.402, 12.44], [2.313, 3.588, 6.048], [0.058, 5.784, 7.824], [3.341, 7.741, 9.438], [2.316, 5.879, 12.731], [0.138, 5.9, 6.209], [1.889, 1.726, 8.28], [7.215, 5.452, 16.74], [4.656, 7.613, 8.39], [1.895, 7.397, 8.786], [3.659, 9.368, 16.403], [8.073, 3.761, 9.453], [2.177, 0.62, 5.605], [10.296, 10.442, 8.887], [10.275, 5.477, 12.414], [2.114, 0.751, 11.886], [6.977, 3.726, 11.808], [8.821, 9.131, 5.528], [3.919, 3.954, 5.957], [5.776, 3.847, 8.005], [0.394, 7.495, 5.859], [2.238, 0.575, 7.213], [6.264, 9.827, 5.345], [6.538, 10.25, 13.163], [7.304, 8.705, 5.973], [2.328, 0.011, 10.5], [0.695, 6.334, 9.208], [9.605, 8.007, 12.538], [8.814, 10.363, 9.571], [6.199, 5.495, 10.034], [3.329, 9.237, 10.129], [2.777, 5.394, 11.195], [7.601, 5.665, 6.055], [6.919, 4.729, 8.809], [7.382, 0.0, 10.357], [7.683, 10.137, 11.931], [7.612, 5.646, 7.677], [3.614, 6.697, 10.651], [9.173, 5.46, 5.608], [0.645, 6.639, 14.76], [2.057, 3.175, 7.596], [10.387, 9.056, 6.015], [0.847, 9.902, 10.019], [5.102, 0.3, 6.001], [6.556, 5.342, 11.649], [5.566, 8.991, 8.351], [1.46, 5.269, 10.176], [0.913, 5.579, 13.583], [7.973, 2.834, 10.808], [7.103, 7.134, 5.518], [5.44, 5.777, 12.673], [1.957, 2.213, 5.182], [9.453, 6.709, 11.667], [1.336, 4.87, 5.698], [6.167, 9.584, 9.763], [7.91, 6.24, 11.797], [3.3, 3.926, 11.233], [9.976, 6.893, 10.121], [2.793, 1.31, 9.552], [6.95, 1.574, 10.378], [3.101, 5.647, 19.543], [8.876, 1.896, 16.678], [10.161, 9.478, 14.831], [1.328, 7.125, 22.323], [4.421, 7.387, 20.04], [8.61, 9.866, 19.855], [8.328, 5.76, 23.799], [10.078, 4.46, 23.428], [4.83, 1.876, 22.326], [4.83, 5.757, 23.795], [0.074, 0.2, 19.643], [6.477, 8.859, 18.957], [2.676, 1.583, 15.306], [10.134, 0.229, 16.435], [6.576, 9.709, 23.425], [6.581, 4.464, 23.426], [9.332, 4.09, 18.618], [6.691, 0.214, 19.711], [6.576, 8.236, 22.033], [2.63, 3.006, 16.64], [1.327, 1.874, 22.327], [5.377, 8.853, 16.488], [1.327, 8.565, 23.848], [8.326, 0.507, 23.803], [6.498, 10.492, 16.041], [8.492, 8.398, 18.485], [10.076, 9.711, 23.426], [3.079, 2.986, 22.042], [10.078, 2.986, 22.04], [8.325, 8.566, 23.845], [4.831, 3.316, 23.852], [5.952, 6.114, 15.951], [1.45, 4.617, 18.765], [10.254, 9.315, 17.974], [3.845, 6.09, 17.738], [4.824, 0.507, 23.798], [10.078, 8.236, 22.036], [3.078, 8.237, 22.036], [7.297, 6.698, 17.867], [8.327, 7.124, 22.321], [5.335, 7.399, 17.847], [3.353, 8.09, 15.359], [4.827, 7.125, 22.321], [3.079, 4.46, 23.428], [1.185, 1.813, 20.319], [1.329, 5.756, 23.796], [4.654, 0.458, 19.893], [10.343, 5.429, 19.797], [1.392, 6.713, 20.243], [6.875, 0.919, 14.27], [3.47, 9.295, 20.03], [3.55, 8.987, 18.034], [8.329, 3.317, 23.853], [8.137, 9.499, 16.607], [10.075, 5.708, 21.84], [1.947, 8.838, 12.978], [8.328, 1.874, 22.328], [4.046, 3.969, 19.718], [1.327, 3.314, 23.856], [3.07, 0.458, 21.842], [0.572, 1.273, 17.963], [3.078, 5.709, 21.842], [10.074, 0.458, 21.843], [1.425, 8.502, 14.721], [4.827, 8.565, 23.849], [6.575, 0.459, 21.842], [7.905, 2.733, 18.201], [6.685, 4.081, 17.448], [1.325, 0.506, 23.8], [6.58, 5.708, 21.838], [6.581, 2.987, 22.039], [3.076, 9.712, 23.426], [1.041, 4.15, 14.273], [8.619, 5.316, 15.971], [3.969, 4.873, 15.321], [1.585, 9.56, 20.02], [6.574, 1.067, 17.848], [4.331, 8.07, 12.914], [0.649, 1.594, 15.136], [4.759, 2.254, 12.019], [0.163, 3.66, 16.466], [10.233, 10.26, 12.444], [4.309, 0.396, 15.994], [8.399, 7.512, 14.63], [6.56, 8.945, 14.111], [2.052, 10.037, 16.079], [3.588, 2.667, 14.028], [1.079, 2.951, 12.045], [2.877, 2.324, 18.902]]}, "structure_after_r2SCAN": {"cell_angstrom": [10.5, 10.5, 29.0], "elements": "O O O O O O O O O O Si O O Si O Si O Si Si Si O O Si O Si Si O O O O O O O O O Si Si Si Si O O O O Si Si Si Si O O O O O O Si O Si Si Si O Si Si O O O Si O O O O O O O Hf O O Hf O O O Hf Hf O Hf O Hf Hf Hf Hf O Hf O O Hf O O O Hf Hf Hf O O O O O O O O O O O O Hf Hf O Hf Hf O O O Hf O O Hf O O O O O Hf O O O O O O Hf O O Hf O O O O Hf O O Sr O O Sr O Sr Nd Sr O Sr O O O Sr Nd", "tags": "00000010100110011001011100111000000101111111001101010010101110101011111111121122221111221121212211222221111222121122121111112121212212212211222211111111111111111", "positions_angstrom": [[5.554, 1.892, 6.121], [6.562, 4.452, 5.612], [10.26, 9.547, 7.558], [0.335, 1.472, 8.677], [4.855, 10.169, 7.485], [3.696, 0.195, 5.144], [9.348, 2.257, 11.376], [0.95, 10.071, 5.231], [8.258, 1.491, 19.876], [6.982, 8.707, 7.586], [5.445, 3.518, 6.415], [9.359, 6.603, 19.57], [5.236, 10.327, 12.424], [2.313, 3.588, 6.048], [0.058, 5.784, 7.824], [3.338, 7.701, 9.425], [2.316, 5.754, 12.691], [0.138, 5.9, 6.209], [1.889, 1.726, 8.28], [7.484, 5.144, 16.608], [4.656, 7.613, 8.39], [1.878, 7.381, 8.792], [3.864, 9.102, 16.262], [8.069, 3.745, 9.436], [2.177, 0.62, 5.605], [10.296, 10.442, 8.887], [10.285, 5.339, 12.424], [2.168, 0.663, 11.883], [6.954, 3.623, 11.775], [8.821, 9.131, 5.528], [3.919, 3.954, 5.957], [5.776, 3.847, 8.005], [0.394, 7.495, 5.859], [2.238, 0.575, 7.213], [6.264, 9.827, 5.345], [6.659, 10.163, 13.114], [7.304, 8.705, 5.973], [2.334, -0.047, 10.479], [0.692, 6.301, 9.211], [9.624, 7.888, 12.504], [8.808, 10.338, 9.506], [6.204, 5.472, 10.047], [3.346, 9.206, 10.09], [2.773, 5.322, 11.15], [7.601, 5.665, 6.055], [6.919, 4.729, 8.809], [7.409, -0.038, 10.323], [7.77, 10.076, 11.863], [7.612, 5.646, 7.677], [3.61, 6.641, 10.623], [9.173, 5.46, 5.608], [0.68, 6.537, 14.71], [2.057, 3.175, 7.596], [10.387, 9.056, 6.015], [0.848, 9.877, 10.002], [5.102, 0.3, 6.001], [6.551, 5.236, 11.657], [5.566, 8.991, 8.351], [1.465, 5.217, 10.133], [0.944, 5.439, 13.583], [7.988, 2.786, 10.771], [7.103, 7.134, 5.518], [5.413, 5.639, 12.67], [1.957, 2.213, 5.182], [9.459, 6.572, 11.672], [1.336, 4.87, 5.698], [6.171, 9.556, 9.763], [7.915, 6.106, 11.84], [3.307, 3.855, 11.151], [9.943, 6.783, 10.119], [2.792, 1.274, 9.545], [6.969, 1.528, 10.317], [3.344, 5.265, 19.282], [9.094, 1.632, 16.547], [10.34, 9.282, 14.707], [1.6, 6.656, 22.138], [4.653, 7.014, 19.813], [8.844, 9.515, 19.699], [8.6, 5.29, 23.614], [10.35, 3.991, 23.243], [5.102, 1.407, 22.141], [5.102, 5.287, 23.61], [0.328, -0.18, 19.478], [6.697, 8.548, 18.806], [2.889, 1.317, 15.106], [10.333, -0.011, 16.314], [6.848, 9.24, 23.24], [6.853, 3.994, 23.241], [9.565, 3.73, 18.499], [6.917, -0.112, 19.539], [6.849, 7.767, 21.848], [2.874, 2.666, 16.49], [1.599, 1.405, 22.142], [5.569, 8.557, 16.351], [1.599, 8.096, 23.663], [8.598, 0.038, 23.618], [6.684, 10.226, 15.933], [8.72, 8.077, 18.339], [10.348, 9.241, 23.241], [3.351, 2.517, 21.857], [10.35, 2.517, 21.855], [8.597, 8.097, 23.66], [5.104, 2.847, 23.667], [6.286, 5.832, 15.746], [1.675, 4.255, 18.502], [10.474, 9.006, 17.8], [4.075, 5.784, 17.492], [5.097, 0.038, 23.613], [10.35, 7.767, 21.851], [3.35, 7.768, 21.851], [7.515, 6.394, 17.741], [8.6, 6.655, 22.136], [5.56, 7.094, 17.701], [3.535, 7.859, 15.179], [5.099, 6.656, 22.136], [3.351, 3.991, 23.243], [1.509, 1.367, 20.143], [1.601, 5.286, 23.611], [4.873, 0.179, 19.741], [10.587, 5.078, 19.614], [1.661, 6.299, 20.064], [7.072, 0.775, 14.238], [3.691, 8.949, 19.899], [3.756, 8.73, 17.89], [8.601, 2.848, 23.668], [8.32, 9.21, 16.49], [10.347, 5.238, 21.655], [2.065, 8.694, 12.836], [8.6, 1.404, 22.143], [4.281, 3.604, 19.475], [1.599, 2.845, 23.67], [3.342, -0.011, 21.656], [0.81, 0.987, 17.814], [3.35, 5.24, 21.657], [10.346, -0.011, 21.658], [1.595, 8.316, 14.587], [5.1, 8.095, 23.664], [6.847, -0.011, 21.657], [8.112, 2.432, 18.066], [6.91, 3.798, 17.319], [1.597, 0.037, 23.615], [6.852, 5.239, 21.653], [6.853, 2.518, 21.854], [3.348, 9.242, 23.241], [1.142, 4.027, 14.282], [8.928, 5.012, 15.922], [4.245, 4.668, 15.046], [1.801, 9.12, 19.867], [6.762, 0.8, 17.711], [4.47, 7.982, 12.808], [0.856, 1.352, 14.979], [4.725, 2.084, 11.741], [0.43, 3.312, 16.44], [10.285, 10.128, 12.443], [4.518, 0.122, 15.832], [8.516, 7.31, 14.624], [6.704, 8.821, 14.009], [2.261, 9.796, 15.95], [3.715, 2.478, 13.835], [1.114, 2.832, 12.106], [3.136, 1.938, 18.688]]}, "notes_on_the_results": {"known_limit": "Where our DFT code holds a lanthanide's 4f shell in the core, it uses pslibrary's PAW files with an added f projector. That projector was set by agreement with VASP, so a repeat in VASP isn't wholly independent. "}, "run_times": ["melt and quench of 2 cells with the learned potential PET-MAD, 64 runs (161 atoms): 1,930 to 5,712 s each on 4 vCPUs (AMD EPYC, Intel Xeon).", "r²SCAN relaxation in our DFT code, 128 runs (161 atoms): 146 to 1,354 s each on 16 vCPUs (AMD EPYC, Intel Xeon).", "HSE06 single point in our DFT code, 4 runs (161 atoms): 535 to 1,103 s each on 16 vCPUs (AMD EPYC, Intel Xeon)."]}